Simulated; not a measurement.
{"formula": "V3As", "space_group": "Pm-3n", "property": "core-level shift in X-ray photoemission", "of": {"line": "V 2p", "reference": "vanadium, in space group 229"}, "method": {"name": "r²SCAN without spin–orbit coupling, with a core electron lifted to the Fermi level on one atom in a supercell of 32 atoms, and the valence electrons relaxed (ΔSCF). Our own script subtracts the reference crystal's result", "program": "VASP 6.6.1", "known_error": "In our tests on 43 lines of metals it missed the measured shifts by 0.3 eV on average, and Pd's and Pt's in intermetallics were about 0.6 too high."}, "notes": ["A positive shift is a higher binding energy than the reference's. The initial-state part is from the level's depth in the ground state, and the screening part is positive where the hole is screened less well than in the reference. Satellites, vibrations and surfaces are left out.", "The level's depth is from the crystal's own cell, and the screening part from two runs of the supercell with the same settings, with the hole and without. There the hole's atom is a species of its own, and the others may have softer PAW files.", "The reference was calculated at its measured structure."], "structure": {"cell": {"a": 4.704}, "sites": [["V", "6c", 0.25, 0, 0.5], ["As", "2a", 0, 0, 0]], "relaxed_in": "r²SCAN", "starting_structure": "a calculated one from the Materials Project"}, "values": {"binding_energy_from_the_fermi_level_eV": 512.25, "binding_energy_shift_eV": 0.15, "initial_state_part_eV": 0.05, "screening_part_eV": 0.11, "counted_from": "the Fermi level", "reference_counted_from": "the Fermi level"}, "ground_state": {"method": "r²SCAN", "program": "our DFT code", "energy_above_hull_meV_per_atom": 0, "magnetic_order": "none"}, "run_times": {"this_property": ["VASP, r²SCAN ground state with its core levels, 2 runs: 14 s (1 atom, 25×25×25 k-mesh) and 70 s (8 atoms, 864 k-points) on 16 vCPUs (AMD EPYC).", "VASP, r²SCAN ΔSCF core-level binding energy from a ground state and a core-hole run, 2 runs (4×4×4 k-mesh): 2.9 min (27 atoms) and 8.0 min (32 atoms) on 16 vCPUs (AMD EPYC).", "Together these used 3.3 vCPU-hours.", "Its runs, timed or not, include those on its reference."]}}